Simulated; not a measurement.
{"formula": "ScCrNi4", "space_group": "F-43m", "property": "plasma frequency and Fermi velocity", "method": {"name": "r²SCAN", "program": "The DFT code and BoltzTraP2 26.3.1", "known_error": "In our tests on 28 metals, its plasma frequencies missed the measured ones by 13% in the median and were mostly too high, most of all in the magnets Fe and FeSn, at 1.7 and 2.6 times the measured."}, "notes": ["BoltzTraP2 interpolated the bands from 104 irreducible k-points. The sums over the Fermi surface are at 300 K, without spin–orbit coupling. The plasma frequency is Drude's, unscreened. All electrons are taken to have one mean free path λ, which isn't calculated. Correlations that make electrons heavier are left out.", "These are the figures of the magnetic order that is given, and can change much with that order.", "The remaining notes are on the crystal's structure and ground state.", "r²SCAN puts the magnetic metals Cr, Fe and Co too low in energy beside many of their compounds, so one that has been made can seem unstable, most of all where that element is among its competing phases.", "r²SCAN can give a metal moments that are too large, or that the real one lacks, and can choose the wrong order."], "caution": "The crystal's structure or ground state is in some doubt; see the notes after the results.", "structure": {"cell": {"a": 6.738}, "sites": [["Sc", "4a", 0, 0, 0], ["Cr", "4c", 0.25, 0.25, 0.25], ["Ni", "16e", 0.6245, 0.6245, 0.6245]], "relaxed_in": "r²SCAN", "starting_structure": "a calculated one from the Alexandria database"}, "values": {"plasma_frequency_eV": 3.14, "rms_fermi_velocity_1e5_m_per_s": 2.51, "resistivity_times_mean_free_path_1e-16_ohm_m2": 13.8, "spin_polarisation_of_current_percent": -7}, "ground_state": {"method": "r²SCAN", "program": "dft", "energy_above_hull_meV_per_atom": 21, "magnetic_order": "ferromagnetic", "kind_of_order_is_decided_in_this_method": false}, "notes_on_the_results": {"notes": ["The mean plasma frequency is 2.14 eV for the majority spin and 2.30 eV for the minority spin, which add in squares. In these sums the two spins have 0.23 and 0.53 states per eV and atom, with root-mean-square velocities of 3.10 and 2.20 × 10⁵ m/s. With one relaxation time, the current's spin polarisation is 7%, in favour of the minority spin.", "The remaining notes are on the crystal's structure and ground state.", "The magnetic order is undecided, since the lowest states are too close to rank with confidence."]}, "run_times": {"this_property": ["r²SCAN single point with band energies, 2 runs (6 atoms, 12×12×12 k-mesh, spin-polarised): 17 s (bands at 45 k-points) and 30 s (bands at 104 k-points) on 4 vCPUs (Intel Xeon).", "r²SCAN single point with band energies (6 atoms, 12×12×12 k-mesh, bands at 320 k-points, spin-polarised): 31 s on 16 vCPUs (Intel Xeon).", "BoltzTraP2, band interpolation and Boltzmann transport, 2 runs (6 atoms, 12 bands): 9 s (45 irreducible k-points) and 9 s (104 irreducible k-points) on 4 vCPUs (AMD EPYC).", "Together these used 13 vCPU-minutes."]}}